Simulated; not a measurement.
{"formula": "Cs2CrTiS4", "space_group": "Fddd", "property": "electric field gradients and quadrupole couplings", "method": {"name": "r²SCAN+rVV10", "program": "dft", "known_error": "In our tests on 74 crystals, none a known magnet or with a U, 83 quadrupole couplings lay typically 10% from the measured ones, but small ones can be far off, and in four salts with nearly degenerate d orbitals Fe's Mössbauer splittings were mostly 1.6 to 3 times too large."}, "notes": ["The gradients are for atoms at rest. Vzz is the tensor's principal value of largest size. A coupling is the size of eQVzz/h, for the isotope's tabulated quadrupole moment Q (Stone, IAEA, INDC(NDS)-0833, 2021).", "The gradients are those of the magnetic state, whose order, uneven filling of the orbitals or slight distortion can give a site a gradient or an asymmetry that the structure's symmetry forbids. Where it makes a site's atoms differ, the largest is given. An NQR line leaves out the hyperfine field of that order, which would split it.", "The remaining notes are on the crystal's structure and ground state.", "Without a U, the gap in r²SCAN+rVV10 of a compound with moments on an open d shell can be several times too narrow.", "r²SCAN+rVV10 can choose the wrong magnetic order, or give one to a crystal that really has none."], "caution": "Some of these results are doubtful; see the notes after them.", "values": {"sites": {"Cs": {"Vzz_1e21_V_per_m2": 5.64, "asymmetry": 0.2, "isotope": "133Cs", "quadrupole_coupling_size_MHz": 0.468, "highest_NQR_line_MHz": 0.1}, "Cr": {"Vzz_1e21_V_per_m2": 3.8, "asymmetry": 0.94, "isotope": "53Cr", "quadrupole_coupling_size_MHz": 13.8, "highest_NQR_line_MHz": 7.85}, "Ti": {"Vzz_1e21_V_per_m2": 3.88, "asymmetry": 0.65, "Vzz_axis": "along c", "isotope": "49Ti", "quadrupole_coupling_size_MHz": 23.2, "highest_NQR_line_MHz": 4.74}, "S": {"Vzz_1e21_V_per_m2": 3.55, "asymmetry": 0.11, "isotope": "33S", "quadrupole_coupling_size_MHz": 5.95, "highest_NQR_line_MHz": 2.98}}}, "structure": {"origin_choice": 2, "cell": {"a": 5.883, "b": 14.037, "c": 23.831}, "sites": [["Cs", "16g", 0.125, 0.125, 0.3], ["Cr", "8a", 0.125, 0.125, 0.125], ["Ti", "8b", 0.125, 0.125, 0.625], ["S", "32h", 0.1182, 0.2785, 0.8268]], "relaxed_in": "r²SCAN+rVV10", "starting_structure": "a calculated one from the Alexandria database"}, "ground_state": {"method": "r²SCAN+rVV10", "program": "dft", "energy_above_hull_meV_per_atom": 58, "magnetic_order": "ferromagnetic", "kind_of_order_is_decided_in_this_method": false}, "notes_on_the_results": {"notes": ["Where the asymmetry is near 1, Vzz's sign and axis say little.", "The remaining notes are on the crystal's structure and ground state.", "The magnetic order is undecided, since the lowest states are too close to rank with confidence.", "The gap depends on the order: in r²SCAN+rVV10 and on the same k-points, another state, with opposed spins and no net moment, has a gap that is 0.11 eV wider."]}, "run_times": {"this_property": ["r²SCAN+rVV10 single point with electric field gradients (16 atoms, 80 k-points, spin-polarised): 41 s on 16 vCPUs (Intel Xeon)."]}}